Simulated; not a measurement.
{"formula": "Ca3LaCr2Ti2O12", "space_group": "P1", "property": "electric field gradients and quadrupole couplings", "method": {"name": "r²SCAN+U (U = 1 eV on Cr and 1.4 eV on Ti)", "program": "dft", "known_error": "In our tests on 74 crystals, none a known magnet or with a U, 83 quadrupole couplings lay typically 10% from the measured ones, but small ones can be far off, and in four salts with nearly degenerate d orbitals Fe's Mössbauer splittings were mostly 1.6 to 3 times too large."}, "notes": ["The gradients are for atoms at rest. Vzz is the tensor's principal value of largest size. A coupling is the size of eQVzz/h, for the isotope's tabulated quadrupole moment Q (Stone, IAEA, INDC(NDS)-0833, 2021). A site's number counts its element's sites in the structure's order.", "The gradients are those of the magnetic state, whose order, uneven filling of the orbitals or slight distortion can give a site a gradient or an asymmetry that the structure's symmetry forbids. Where it makes a site's atoms differ, the largest is given. An NQR line leaves out the hyperfine field of that order, which would split it.", "The remaining notes are on the crystal's structure and ground state.", "In our tests on oxides, the gap in r²SCAN with a U missed measured ones by 0.5 eV on average, and was about as often too wide as too narrow.", "r²SCAN+U can choose the wrong magnetic order, or give one to a crystal that really has none."], "caution": "Some of these results are doubtful; see the notes after them.", "values": {"sites": {"Ca1": {"Vzz_1e21_V_per_m2": -2.41, "asymmetry": 0.44, "isotope": "43Ca", "quadrupole_coupling_size_MHz": 2.38, "highest_NQR_line_MHz": 0.5}, "Ca2": {"Vzz_1e21_V_per_m2": -2.26, "asymmetry": 0.33, "isotope": "43Ca", "quadrupole_coupling_size_MHz": 2.23, "highest_NQR_line_MHz": 0.472}, "Ca3": {"Vzz_1e21_V_per_m2": -1.58, "asymmetry": 0.87, "isotope": "43Ca", "quadrupole_coupling_size_MHz": 1.55, "highest_NQR_line_MHz": 0.306}, "La": {"Vzz_1e21_V_per_m2": 8.69, "asymmetry": 0.74, "Vzz_axis": "at 77° to its shortest bond (to O)", "isotope": "139La", "quadrupole_coupling_size_MHz": 43.3, "highest_NQR_line_MHz": 8.73}, "Cr1": {"Vzz_1e21_V_per_m2": -6.8, "asymmetry": 0.06, "isotope": "53Cr", "quadrupole_coupling_size_MHz": 24.7, "highest_NQR_line_MHz": 12.3}, "Cr2": {"Vzz_1e21_V_per_m2": -0.92, "asymmetry": 0.22, "isotope": "53Cr", "quadrupole_coupling_size_MHz": 3.33, "highest_NQR_line_MHz": 1.68}, "Ti1": {"Vzz_1e21_V_per_m2": 2.87, "asymmetry": 0.24, "isotope": "49Ti", "quadrupole_coupling_size_MHz": 17.1, "highest_NQR_line_MHz": 3.65}, "Ti2": {"Vzz_1e21_V_per_m2": -2.58, "asymmetry": 0.87, "isotope": "49Ti", "quadrupole_coupling_size_MHz": 15.4, "highest_NQR_line_MHz": 3.04}, "O1": {"Vzz_1e21_V_per_m2": 4.35, "asymmetry": 0.36, "isotope": "17O", "quadrupole_coupling_size_MHz": 2.69, "highest_NQR_line_MHz": 0.788}, "O2": {"Vzz_1e21_V_per_m2": 3.07, "asymmetry": 0.77, "isotope": "17O", "quadrupole_coupling_size_MHz": 1.9, "highest_NQR_line_MHz": 0.522}, "O3": {"Vzz_1e21_V_per_m2": 3.94, "asymmetry": 0.95, "isotope": "17O", "quadrupole_coupling_size_MHz": 2.44, "highest_NQR_line_MHz": 0.649}, "O4": {"Vzz_1e21_V_per_m2": 3.45, "asymmetry": 0.68, "isotope": "17O", "quadrupole_coupling_size_MHz": 2.13, "highest_NQR_line_MHz": 0.595}, "O5": {"Vzz_1e21_V_per_m2": 4.44, "asymmetry": 0.45, "isotope": "17O", "quadrupole_coupling_size_MHz": 2.75, "highest_NQR_line_MHz": 0.795}, "O6": {"Vzz_1e21_V_per_m2": 3.23, "asymmetry": 0.72, "isotope": "17O", "quadrupole_coupling_size_MHz": 2.0, "highest_NQR_line_MHz": 0.555}, "O7": {"Vzz_1e21_V_per_m2": 2.99, "asymmetry": 0.75, "isotope": "17O", "quadrupole_coupling_size_MHz": 1.85, "highest_NQR_line_MHz": 0.509}, "O8": {"Vzz_1e21_V_per_m2": 3.72, "asymmetry": 0.41, "isotope": "17O", "quadrupole_coupling_size_MHz": 2.3, "highest_NQR_line_MHz": 0.669}, "O9": {"Vzz_1e21_V_per_m2": 4.67, "asymmetry": 0.32, "isotope": "17O", "quadrupole_coupling_size_MHz": 2.89, "highest_NQR_line_MHz": 0.851}, "O10": {"Vzz_1e21_V_per_m2": 4.16, "asymmetry": 0.69, "isotope": "17O", "quadrupole_coupling_size_MHz": 2.57, "highest_NQR_line_MHz": 0.717}, "O11": {"Vzz_1e21_V_per_m2": 3.33, "asymmetry": 0.7, "isotope": "17O", "quadrupole_coupling_size_MHz": 2.06, "highest_NQR_line_MHz": 0.572}, "O12": {"Vzz_1e21_V_per_m2": 4.09, "asymmetry": 0.8, "isotope": "17O", "quadrupole_coupling_size_MHz": 2.53, "highest_NQR_line_MHz": 0.692}}}, "structure": {"cell": {"a": 5.401, "b": 5.437, "c": 7.622, "alpha": 89.92, "beta": 89.95, "gamma": 89.36}, "sites": [["Ca", "1a", 0, 0, 0], ["Ca", "1a", 0.0176, 0.9307, 0.5034], ["Ca", "1a", 0.5019, 0.426, 0.5044], ["La", "1a", 0.514, 0.491, 0.001], ["Cr", "1a", 0.0101, 0.4631, 0.2561], ["Cr", "1a", 0.5082, 0.9653, 0.7498], ["Ti", "1a", 0.009, 0.4658, 0.7446], ["Ti", "1a", 0.5108, 0.9622, 0.259], ["O", "1a", 0.0683, 0.4437, 0.0066], ["O", "1a", 0.2221, 0.1826, 0.7113], ["O", "1a", 0.2219, 0.1883, 0.2934], ["O", "1a", 0.2947, 0.6746, 0.7179], ["O", "1a", 0.2978, 0.6783, 0.2889], ["O", "1a", 0.4354, 0.9631, 0.0044], ["O", "1a", 0.5826, 0.9745, 0.5009], ["O", "1a", 0.7251, 0.2516, 0.7807], ["O", "1a", 0.7268, 0.2468, 0.2205], ["O", "1a", 0.7977, 0.7449, 0.2105], ["O", "1a", 0.7951, 0.7487, 0.7941], ["O", "1a", 0.935, 0.4899, 0.4967]], "relaxed_in": "r²SCAN+U (U = 1 eV on Cr and 1.4 eV on Ti)", "starting_structure": "a calculated one from the Materials Project"}, "ground_state": {"method": "r²SCAN+U", "program": "dft", "energy_above_hull_meV_per_atom": 14, "magnetic_order": "antiferromagnetic"}, "notes_on_the_results": {"notes": ["Where the asymmetry is near 1, Vzz's sign and axis say little.", "The remaining notes are on the crystal's structure and ground state.", "The electrons with a U may settle in several states, and this is the lowest that a search found in this cell."]}, "run_times": {"this_property": ["r²SCAN+U single point with electric field gradients (40 atoms, 200 k-points, spin-polarised): 9.1 min on 16 vCPUs (AMD EPYC)."]}}